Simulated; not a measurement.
{"formula": "Fe4Al3Si", "space_group": "P4/mmm", "property": "magnetic ground state among collinear orders", "method": {"name": "r²SCAN", "program": "dft", "known_error": "On metals of V to Ni other than oxides and halides in our tests, it told rightly whether a magnet has a net moment or is an antiferromagnet in 82 of 96, made strong magnets' net moments 14% too large on average, and gave moments to 13 of 22 that have no magnetic order. Its competing phases and elements may have used one too. Put on one zero, their energies agreed within 0.13 meV per atom in nine of ten, but about one magnetic run in fifty ended in another state."}, "notes": ["The moments are spins alone, and a site's is that within a sphere whose radius is about 0.4 of its atom's shortest bond.", "A label such as Fe1 counts that element's sites, in the structure's order.", "r²SCAN puts the magnetic metals Cr, Fe and Co too low in energy beside many of their compounds, so one that has been made can seem unstable, most of all where that element is among its competing phases.", "r²SCAN can give a metal moments that are too large, or that the real one lacks, and can choose the wrong order."], "caution": "Some of these results are doubtful; see the notes after them.", "values": {"magnetic_order": "antiferromagnetic", "kind_of_order_is_decided_in_this_method": true, "net_moment_μB_per_formula_unit": 0.0, "site_moments_μB": {"Fe1": [2.56, -2.56], "Fe2": [0.09, -0.09], "Al2": [0.04, -0.04]}, "list_of_orders": [{"order": "the ground state's order (spins opposed in none of the Fe1–Fe1 pairs at 2.76 Å and all at 3.44 Å)", "energy_meV_per_magnetic_atom": -18.0}, {"order": "another order", "energy_meV_per_magnetic_atom": -3.2}, {"order": "parallel spins", "energy_meV_per_magnetic_atom": 0}, {"order": "spins opposed in all of the Fe2–Fe2 pairs at 2.65 Å, all of the Fe1–Fe1 pairs at 2.76 Å and none at 3.44 Å", "energy_meV_per_magnetic_atom": 79}]}, "structure": {"cell": {"a": 2.743, "c": 12.611}, "sites": [["Fe", "2g", 0, 0, 0.1407], ["Fe", "2g", 0, 0, 0.3947], ["Al", "1c", 0.5, 0.5, 0], ["Al", "2h", 0.5, 0.5, 0.2784], ["Si", "1d", 0.5, 0.5, 0.5]], "relaxed_in": "r²SCAN", "starting_structure": "a calculated one from the Alexandria database"}, "ground_state": {"method": "r²SCAN", "program": "dft", "energy_above_hull_meV_per_atom": 30}, "notes_on_the_results": {"notes": ["By their coarse meshes of k-points, the list's energies can be several meV off.", "Spins are parallel out to 2.74 Å, and opposed in all of the Fe1–Fe1 pairs at 3.55 Å and in none at 3.88 Å. The spins form (001) layers 3.5 to 9.1 Å apart, two up and two down.", "This is the lowest state found from 37 collinear starts. The list's distances and energies, per magnetic atom, are from rougher runs with fewer k-points, on the structure relaxed from parallel spins. With the two compared states relaxed and with the full k-points, this state lies 28 meV per magnetic atom below parallel spins. The list leaves out further states, from +56 up. The atoms that count as magnetic here are half of the Fe."]}}